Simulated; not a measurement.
{"formula": "CaCu3V4O12", "space_group": "R-3", "property": "a calculation that gave no result", "of": {"calculation": "a metal's optical spectrum", "settings": {"wavelength": 633, "thickness": 10, "windows": true}}, "method": {"name": "a metal's optical spectrum, for the crystal as relaxed in r²SCAN+U (U = 1 eV on V)", "program": "dft"}, "notes": ["The remaining notes are on the crystal's structure and ground state.", "The measured crystal that matches it was made under high pressure, and may be only metastable at normal pressure.", "r²SCAN binds monovalent Cu in oxides too weakly against divalent Cu and the metal, by about 0.1 eV for each Cu atom in our test against measurement. So it makes Cu₂O unstable against CuO and Cu, though the real one is stable.", "r²SCAN+U can choose the wrong magnetic order, or give one to a crystal that really has none.", "With a U, an order of the d orbitals can distort a crystal far more than it really does."], "caution": "The crystal's structure or ground state is in some doubt; see the notes after the results.", "structure": {"cell": {"a": 10.324, "c": 6.3}, "sites": [["Ca", "3a", 0, 0, 0], ["Cu", "9e", 0.5, 0, 0], ["V", "3b", 0, 0, 0.5], ["V", "9d", 0.5, 0, 0.5], ["O", "18f", 0.0183, 0.1593, 0.6789], ["O", "18f", 0.0443, 0.2645, 0.074]], "relaxed_in": "r²SCAN+U (U = 1 eV on V)", "starting_structure": "a measured one from the Crystallography Open Database"}, "ground_state": {"method": "r²SCAN+U", "program": "dft", "energy_above_hull_meV_per_atom": 17, "magnetic_order": "ferrimagnetic"}, "notes_on_the_results": {"notes": ["It was stopped before it finished.", "The remaining notes are on the crystal's structure and ground state.", "The crystal's relaxation began in space group Im-3 with 20 atoms in the primitive cell, and didn't keep that symmetry.", "The crystal comes out as a metal with its U, which suits insulators: a U favours moments, and an order of charges or orbitals that would open a gap can be missed."]}, "run_times": {"this_calculation": ["r²SCAN+U single point with independent-particle optics, unfinished (20 atoms, 8×8×8 k-mesh, 92 empty bands, spin-polarised): 7.5 h on 16 vCPUs (AMD EPYC)."]}}